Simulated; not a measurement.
{"material": "amorphous SiO₂/largely crystalline HfO₂ with an oxide layer of 75% Sn and 25% Ga", "family": "dipole layers between amorphous silica and largely crystalline hafnia", "design": {"dopant": "Sn", "codopant": "Ga", "share": 25}, "added_cations_1e14_per_cm2": {"Ga": 1.81, "Sn": 5.44}, "method": "Learned potentials made this structure. NEP89 quenched the two films, and PET-MAD relaxed them, and then, with every mass set to 25 u, melted the middle of the stack at 5000 K, held it at 3200 K for 4.5 ps, cooled it to 1400 K in 9 ps and then to 100 K, and relaxed it. r²SCAN at 500 eV (PAW, Γ point, dipole correction) then relaxed it for up to 12 steps, towards 0.12 eV/Å. Atoms tagged 0 stayed where the potentials put them, and those tagged 2 moved as one body. The undoped stacks' and crystalline oxides' values were calculated beforehand in the DFT code, with the same PAW files. A threshold shift is the vacuum step of a blank, which is the same stack with a layer of HfO₂, less this stack's.", "check_against_measurements": "This method missed its check: for six elements, differences between mean shifts were 0.32 V off, where 0.25 was allowed and predicting no change gives 0.44. That supports a large change's direction, and not its size. The other quantities are unchecked. No measured shift was compared for Ga. No measured shift was compared for Sn.", "limits": "There is no silicon channel, gate metal or fixed charge, and the layer was put at the interface by hand. The potentials have no explicit long-range electrostatics. PET-MAD's energies favour large dipoles more than r²SCAN's do, so it probably exaggerates differences between layers. The slab's free faces can set its gap. The melt's height is fixed by an assumed volume for each oxide, which the added thickness mostly repeats.", "note": "This is one small glass. Its step scatters from glass to glass by 0.6 to 1.2 V, depending on the layer, so only the mean of many is a prediction. A state's shares are as the DFT code divides it among the atoms, and another division would give other shares.", "zero_of_the_shifts": "The blank only adds HfO₂ to HfO₂, which should shift nothing, yet its vacuum step lies 0.26 ± 0.05 V from that of the stack with no layer, for an unknown cause. So the zero of these shifts is unsure by about that much, and those from the blank were mostly more negative than the measured ones.", "threshold_shift_of_all_cells_V": {"mean": 0.114, "standard_error": 0.069, "cells": 120, "mean_from_the_stack_with_no_layer": 0.375}, "r2SCAN": {"vacuum_step_hafnia_less_silica_eV": -2.501, "slab_gap_eV": 3.048, "highest_filled_state_shares": {"O": 0.96, "Si": 0.02, "Hf": 0.0, "Ga": 0.0, "Sn": 0.01}, "lowest_empty_state_shares": {"O": 0.58, "Si": 0.02, "Hf": 0.08, "Ga": 0.01, "Sn": 0.32}, "threshold_shift_V": 0.498, "largest_force_left_eV_per_angstrom": 0.085, "dopants": {"Ga": {"effective_coordination_number": 4.82, "oxygen_bond_angstrom": 1.914, "share_of_its_oxygens_on_Si": 0.3, "share_of_its_oxygens_on_Hf": 0.6}, "Sn": {"effective_coordination_number": 5.06, "oxygen_bond_angstrom": 2.038, "share_of_its_oxygens_on_Si": 0.38, "share_of_its_oxygens_on_Hf": 0.54}}, "Si_O_Si_bridges": 41, "oxygens_on_one_Si": 14, "O_O_bonds": 0}, "structure_from_the_learned_potentials": {"cell_angstrom": [10.5, 10.5, 30.0], "elements": "O O Si O Si Si Si O O O O Si O O O O O O O Si O Si O Si O Si Si O O Si O Si O O O O O Si O O Si O Si Si O O Si O O O O Si Si O O O Si O Si O O O O O O O O Si O Si Si O Hf O O Hf O Hf O O Hf O Hf O O O O O Hf Hf O O Hf O O O O Hf O O Hf O O O O O O O Hf Hf O O O O Hf O Hf O Hf Hf O O Hf Hf Hf O O Hf O O Hf O Hf O O O O Hf O Hf O O O O Ga Sn O O Sn O O Sn O O O O O O Sn O Sn O O Sn O O Ga", "tags": "01110001101101101001010101101101101111000100010111111011000110001001110122111111122221211221121121211211112212212122222112221121222221112211212111111111111111111111111", "positions_angstrom": [[1.367, 3.552, 9.341], [8.816, 2.689, 12.699], [7.094, 4.572, 9.783], [6.369, 5.113, 11.122], [2.68, 0.043, 7.546], [1.785, 3.06, 7.845], [7.221, 2.867, 6.23], [2.488, 6.841, 13.515], [9.738, 1.144, 10.615], [1.906, 1.447, 7.778], [7.378, 8.896, 11.756], [4.077, 7.095, 13.708], [5.672, 4.278, 8.933], [0.15, 6.839, 19.174], [4.853, 5.941, 12.938], [3.459, 10.0, 8.892], [10.323, 10.013, 19.652], [0.466, 3.497, 6.919], [2.461, 7.602, 8.871], [2.206, 1.1, 12.382], [6.526, 1.433, 5.828], [1.782, 5.324, 13.468], [8.234, 2.994, 7.582], [6.882, 10.104, 10.826], [9.153, 5.465, 6.852], [5.441, 7.53, 16.571], [4.242, 9.484, 12.028], [6.089, 9.77, 7.062], [5.299, 10.09, 10.984], [2.308, 0.736, 15.129], [8.081, 5.749, 9.17], [0.049, 10.22, 10.863], [2.351, 2.505, 11.644], [5.876, 3.805, 6.442], [1.442, 1.146, 13.826], [9.861, 9.332, 12.011], [8.656, 7.268, 13.285], [2.182, 3.903, 10.846], [10.291, 7.312, 8.165], [7.688, 7.738, 7.64], [4.943, 3.433, 7.753], [8.927, 8.944, 17.869], [8.811, 6.591, 7.973], [9.366, 3.856, 6.699], [3.839, 0.305, 6.398], [3.507, 8.423, 11.025], [5.399, 0.698, 6.795], [3.712, 4.538, 10.826], [7.299, 1.064, 11.313], [8.184, 4.661, 14.495], [1.407, 4.898, 11.894], [8.479, 3.083, 14.252], [8.521, 2.103, 11.214], [5.242, 8.067, 8.852], [8.054, 3.322, 10.237], [9.8, 2.598, 15.123], [3.756, 8.474, 9.424], [8.5, 3.417, 5.31], [6.584, 8.789, 8.23], [3.597, 0.321, 12.668], [7.146, 2.313, 14.82], [1.533, 9.385, 7.249], [3.312, 3.668, 7.543], [7.314, 9.8, 9.279], [2.64, 9.66, 15.117], [0.505, 9.265, 9.642], [5.182, 1.82, 7.985], [8.572, 8.804, 12.848], [5.187, 3.382, 12.775], [4.997, 4.711, 11.871], [1.046, 8.33, 8.428], [1.496, 0.123, 11.373], [8.478, 9.647, 23.156], [4.98, 0.583, 24.683], [1.526, 3.826, 17.09], [3.362, 2.667, 17.045], [1.483, 8.778, 21.081], [4.965, 0.381, 19.115], [8.41, 9.377, 21.053], [4.969, 1.721, 20.603], [10.269, 2.803, 20.546], [10.225, 5.515, 22.874], [1.473, 4.396, 23.16], [3.228, 0.259, 22.871], [3.226, 5.507, 22.865], [10.327, 4.227, 18.945], [10.228, 0.264, 22.863], [9.226, 6.062, 17.053], [4.884, 5.478, 19.318], [6.727, 6.983, 24.256], [1.475, 0.581, 24.684], [1.764, 1.174, 16.647], [8.455, 0.251, 18.97], [1.473, 3.023, 24.634], [3.391, 4.143, 18.761], [10.214, 1.646, 18.449], [4.972, 3.025, 24.638], [8.545, 5.303, 18.831], [3.225, 2.981, 22.678], [8.171, 6.962, 19.999], [6.82, 2.905, 20.534], [8.474, 5.835, 24.69], [3.554, 1.816, 15.112], [1.533, 4.152, 20.971], [2.982, 6.585, 19.401], [5.159, 6.994, 20.566], [10.226, 8.238, 22.677], [6.726, 8.236, 22.673], [6.729, 8.276, 20.57], [10.227, 6.985, 24.262], [4.977, 5.834, 24.679], [6.631, 9.66, 19.093], [10.228, 2.988, 22.676], [8.562, 4.181, 20.936], [3.227, 6.98, 24.253], [3.227, 8.232, 22.669], [10.228, 1.731, 24.258], [6.728, 0.264, 22.866], [6.728, 1.729, 24.261], [3.137, 2.852, 20.558], [1.202, 9.145, 17.586], [8.478, 0.582, 24.684], [1.476, 9.646, 23.155], [3.227, 1.73, 24.262], [10.097, 8.258, 20.546], [4.979, 9.469, 21.049], [8.476, 8.277, 24.629], [3.348, 8.234, 20.559], [4.976, 8.275, 24.627], [8.479, 3.023, 24.631], [4.976, 4.392, 23.159], [6.728, 5.511, 22.868], [8.477, 4.398, 23.161], [4.308, 7.072, 15.382], [3.185, 9.774, 19.267], [5.013, 3.619, 16.181], [1.479, 8.275, 24.628], [4.978, 9.646, 23.155], [8.572, 1.641, 20.608], [1.439, 0.346, 18.72], [1.479, 5.834, 24.685], [4.865, 4.202, 21.018], [6.722, 2.985, 22.68], [6.835, 1.742, 18.853], [4.396, 3.382, 14.374], [9.275, 6.251, 14.847], [4.648, 8.546, 13.285], [2.828, 4.321, 14.18], [8.274, 9.365, 15.95], [4.987, 1.268, 17.276], [5.623, 6.362, 17.66], [6.714, 2.314, 16.756], [8.271, 9.853, 14.061], [1.414, 1.582, 20.588], [6.799, 8.025, 15.914], [3.086, 1.689, 18.806], [8.26, 3.572, 17.418], [6.678, 4.488, 19.212], [2.683, 8.309, 16.528], [7.99, 0.619, 16.918], [10.169, 3.025, 16.975], [0.446, 5.401, 14.334], [9.872, 8.086, 15.582], [1.574, 5.393, 18.529], [1.589, 6.674, 16.894], [4.497, 8.676, 17.284], [10.336, 7.71, 17.388]]}, "structure_after_r2SCAN": {"cell_angstrom": [10.5, 10.5, 30.0], "elements": "O O Si O Si Si Si O O O O Si O O O O O O O Si O Si O Si O Si Si O O Si O Si O O O O O Si O O Si O Si Si O O Si O O O O Si Si O O O Si O Si O O O O O O O O Si O Si Si O Hf O O Hf O Hf O O Hf O Hf O O O O O Hf Hf O O Hf O O O O Hf O O Hf O O O O O O O Hf Hf O O O O Hf O Hf O Hf Hf O O Hf Hf Hf O O Hf O O Hf O Hf O O O O Hf O Hf O O O O Ga Sn O O Sn O O Sn O O O O O O Sn O Sn O O Sn O O Ga", "tags": "01110001101101101001010101101101101111000100010111111011000110001001110122111111122221211221121121211211112212212122222112221121222221112211212111111111111111111111111", "positions_angstrom": [[1.367, 3.552, 9.341], [8.848, 2.698, 12.601], [7.081, 4.592, 9.765], [6.37, 5.179, 11.09], [2.68, 0.043, 7.546], [1.785, 3.06, 7.845], [7.221, 2.867, 6.23], [2.454, 6.839, 13.498], [9.692, 1.161, 10.497], [1.906, 1.447, 7.778], [7.359, 8.864, 11.708], [4.046, 7.093, 13.652], [5.672, 4.278, 8.933], [0.146, 6.801, 19.032], [4.825, 5.945, 12.889], [3.459, 10.0, 8.892], [10.314, 10.022, 19.525], [0.466, 3.497, 6.919], [2.461, 7.602, 8.871], [2.193, 1.133, 12.307], [6.526, 1.433, 5.828], [1.773, 5.307, 13.437], [8.234, 2.994, 7.582], [6.866, 10.097, 10.812], [9.153, 5.465, 6.852], [5.432, 7.531, 16.481], [4.228, 9.486, 12.011], [6.089, 9.77, 7.062], [5.284, 10.098, 10.976], [2.293, 0.7, 14.996], [8.081, 5.749, 9.17], [0.027, 10.27, 10.793], [2.421, 2.562, 11.648], [5.876, 3.805, 6.442], [1.388, 1.128, 13.731], [9.854, 9.407, 11.967], [8.706, 7.257, 13.166], [2.19, 3.931, 10.813], [10.291, 7.312, 8.165], [7.688, 7.738, 7.64], [4.943, 3.433, 7.753], [8.928, 8.902, 17.766], [8.811, 6.591, 7.973], [9.366, 3.856, 6.699], [3.839, 0.305, 6.398], [3.493, 8.42, 11.024], [5.399, 0.698, 6.795], [3.701, 4.596, 10.76], [7.295, 1.042, 11.325], [8.153, 4.641, 14.393], [1.401, 4.91, 11.864], [8.46, 3.066, 14.135], [8.492, 2.095, 11.139], [5.242, 8.067, 8.852], [7.996, 3.316, 10.201], [9.773, 2.566, 15.008], [3.756, 8.474, 9.424], [8.5, 3.417, 5.31], [6.584, 8.789, 8.23], [3.551, 0.312, 12.63], [7.126, 2.282, 14.673], [1.533, 9.385, 7.249], [3.312, 3.668, 7.543], [7.314, 9.8, 9.279], [2.607, 9.621, 15.004], [0.505, 9.265, 9.642], [5.182, 1.82, 7.985], [8.58, 8.801, 12.762], [5.191, 3.389, 12.659], [4.99, 4.742, 11.795], [1.046, 8.33, 8.428], [1.475, 0.242, 11.238], [8.454, 9.592, 22.971], [4.956, 0.527, 24.498], [1.504, 3.799, 16.972], [3.338, 2.65, 16.886], [1.46, 8.725, 20.904], [4.938, 0.334, 18.938], [8.378, 9.34, 20.867], [4.946, 1.685, 20.428], [10.234, 2.759, 20.361], [10.202, 5.459, 22.69], [1.45, 4.34, 22.975], [3.204, 0.204, 22.687], [3.202, 5.451, 22.68], [10.281, 4.21, 18.78], [10.204, 0.209, 22.679], [9.196, 6.028, 16.899], [4.869, 5.449, 19.167], [6.704, 6.927, 24.072], [1.452, 0.526, 24.5], [1.746, 1.142, 16.509], [8.436, 0.212, 18.819], [1.45, 2.968, 24.45], [3.387, 4.122, 18.597], [10.187, 1.631, 18.289], [4.949, 2.969, 24.453], [8.476, 5.256, 18.652], [3.202, 2.925, 22.493], [8.129, 6.921, 19.809], [6.789, 2.852, 20.359], [8.451, 5.779, 24.506], [3.534, 1.784, 14.966], [1.515, 4.145, 20.768], [2.967, 6.555, 19.227], [5.127, 6.96, 20.413], [10.203, 8.182, 22.493], [6.703, 8.18, 22.489], [6.708, 8.231, 20.379], [10.204, 6.929, 24.078], [4.953, 5.778, 24.495], [6.605, 9.62, 18.914], [10.204, 2.933, 22.492], [8.532, 4.143, 20.76], [3.204, 6.924, 24.068], [3.203, 8.177, 22.484], [10.205, 1.676, 24.073], [6.705, 0.208, 22.682], [6.704, 1.674, 24.077], [3.124, 2.818, 20.375], [1.188, 9.098, 17.463], [8.454, 0.526, 24.499], [1.453, 9.591, 22.971], [3.204, 1.674, 24.078], [10.08, 8.243, 20.356], [4.961, 9.431, 20.868], [8.453, 8.221, 24.445], [3.326, 8.202, 20.38], [4.952, 8.219, 24.442], [8.455, 2.968, 24.447], [4.953, 4.336, 22.974], [6.704, 5.455, 22.683], [8.454, 4.343, 22.977], [4.281, 7.046, 15.325], [3.148, 9.762, 19.129], [5.008, 3.578, 16.059], [1.456, 8.219, 24.444], [4.955, 9.59, 22.971], [8.545, 1.608, 20.453], [1.42, 0.32, 18.555], [1.455, 5.778, 24.501], [4.838, 4.168, 20.851], [6.698, 2.929, 22.496], [6.813, 1.692, 18.692], [4.391, 3.354, 14.243], [9.261, 6.22, 14.726], [4.63, 8.551, 13.272], [2.83, 4.314, 14.148], [8.282, 9.322, 15.841], [4.97, 1.224, 17.11], [5.682, 6.364, 17.559], [6.691, 2.265, 16.597], [8.255, 9.835, 13.979], [1.395, 1.573, 20.42], [6.764, 8.046, 15.792], [3.071, 1.664, 18.639], [8.225, 3.525, 17.283], [6.631, 4.424, 19.05], [2.661, 8.256, 16.394], [7.976, 0.579, 16.775], [10.144, 3.029, 16.836], [0.436, 5.342, 14.307], [9.876, 8.06, 15.467], [1.55, 5.35, 18.41], [1.576, 6.621, 16.765], [4.459, 8.646, 17.207], [10.334, 7.656, 17.255]]}, "run_times": ["melt and quench of 2 cells with the learned potential PET-MAD, 64 runs (167 atoms): 2,105 to 6,058 s each on 4 vCPUs (AMD EPYC, Intel Xeon).", "r²SCAN relaxation, 128 runs (167 atoms): 113 to 1,350 s each on 16 vCPUs (AMD EPYC, Intel Xeon).", "HSE06 single point, 4 runs (167 atoms): 551 to 1,048 s each on 16 vCPUs (Intel Xeon)."]}